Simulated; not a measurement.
{"formula": "Yb2(C3H2O6)3·6H2O", "space_group": "R32", "property": "band gap", "method": {"name": "HSE06, without phonons or spin–orbit coupling", "program": "dft", "known_error": "We have no test on such magnets, and in our tests on 44 magnetic insulators of 3d metals HSE06 missed the measured gap by 0.7 eV on average."}, "notes": ["Spin–orbit coupling, which is left out, splits a partly filled f shell, and may change this gap markedly.", "Coordinates of k are in the reciprocal axes of the conventional cell.", "The remaining notes are on the crystal's structure and ground state.", "r²SCAN binds trivalent Yb too weakly, by about 0.6 eV for each Yb atom beyond its usual error, and divalent YbCl₂ by 0.4, in our tests against measurement. It also puts Yb's filled 4f levels too high, which narrows the gap of a compound of divalent Yb or closes it.", "r²SCAN+rVV10 can choose the wrong magnetic order, or give one to a crystal that really has none."], "caution": "The crystal's structure or ground state is in some doubt; see the notes after the results.", "values": {"band_gap_eV": 4.22, "gap_type": "direct", "valence_top_at": "zone-boundary point k = (0, 0, 1.5)", "conduction_bottom_at": "zone-boundary point k = (0, 0, 1.5)", "least_direct_gap_eV": 4.22, "band_gap_with_spin_orbit_eV": null}, "structure": {"cell": {"a": 9.512, "c": 20.134}, "sites": [["Yb", "6c", 0, 0, 0.2339], ["H", "18f", 0.0308, 0.1937, 0.6437], ["H", "18f", 0.0839, 0.241, 0.8674], ["H", "18f", 0.0712, 0.5109, 0.7945], ["C", "9d", 0.534, 0, 0], ["C", "18f", 0.0201, 0.6419, 0.0613], ["O", "18f", 0.0161, 0.1809, 0.1551], ["O", "18f", 0.0397, 0.7722, 0.7616], ["O", "18f", 0.0517, 0.1961, 0.3195], ["O", "18f", 0.0581, 0.5688, 0.2618]], "relaxed_in": "r²SCAN+rVV10", "starting_structure": "a measured one from the Crystallography Open Database"}, "ground_state": {"method": "r²SCAN+rVV10", "program": "dft", "energy_above_hull_meV_per_atom": 62, "band_gap_eV": 0.6, "band_gap_with_spin_orbit_eV": 0.68, "magnetic_order": "ferromagnetic", "kind_of_order_is_decided_in_this_method": false}, "notes_on_the_results": {"notes": ["Both edges belong to the minority spin.", "The conduction bands are as low at the zone-boundary point k = (0.5, 0, 0.5), to within 0.01 eV.", "HSE06 with spin–orbit coupling isn't set up here for magnets. The change that the coupling makes in r²SCAN+rVV10 would leave a gap of 4.30 eV, but what it does to this partly filled shell there needn't hold in HSE06.", "The remaining notes are on the crystal's structure and ground state.", "The magnetic order is undecided, since the lowest states are too close to rank with confidence.", "A distortion to a lower symmetry shifts atoms by up to 0.02 Å, which is averaged out in the structure that is given."]}, "run_times": {"this_property": ["HSE06 single point with band energies (53 atoms, 16 k-points, bands at 3 k-points, spin-polarised): 30 min on 16 vCPUs (AMD EPYC)."]}}